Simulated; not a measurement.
{"formula": "CaLuF5", "space_group": "C2/c", "property": "refractive index and optical absorption", "method": {"name": "r²SCAN by independent particles, moved to HSE06's gap, without excitons, local fields, phonons or spin–orbit coupling", "program": "dft", "known_error": "In our tests on 54 crystals with direct gaps over 1.2 eV, it missed the refractive index measured below the gap by 3% on average, while Abbe numbers were about a quarter too high, and absorption near the edge was often only half the measured."}, "notes": ["r²SCAN puts lutetium's filled 4f level too high, so it may form the valence top here or mix into it, where a real crystal's doesn't.", "The onsets rest on HSE06's gap, which is too narrow in such halides, and leave out excitons, which lower a real edge and so take back part of that error. In our tests on five, that gap lay from 1.5 eV under the measured edge of absorption to 0.3 above it.", "The remaining notes are on the crystal's structure and ground state.", "r²SCAN puts Lu's filled 4f levels above fluorine's 2p band, so a fluoride's gap can be too narrow in r²SCAN. In our tests two Lu fluorides' gaps lay 1.2 to 1.3 eV under those with Y in place of Lu, against 0.2 to 0.3 in HSE06.", "The gap of a halide in r²SCAN is typically 25 to 35% too narrow, by our tests."], "values": {"refractive_index_at_long_wavelengths": 1.54, "electronic_permittivity": 2.36, "refractive_index_at_589_nm": 1.54, "refractive_index_at_589_nm_by_polarisation": {"at 41° from a": 1.53, "along b": 1.55, "at 45° from c": 1.55}, "birefringence_at_long_wavelengths": 0.025, "birefringence_at_589_nm": 0.026, "abbe_number": 110, "onset_of_direct_absorption_at_1_per_μm_eV": 9.69, "onset_above_band_gap_eV": 0.3, "onset_of_direct_absorption_at_10_per_μm_eV": 10.03, "direct_absorption_at_589_nm_per_μm": 0, "efficiency_of_an_ideal_solar_cell_0.5_μm_thick_by_direct_absorption_percent": 0.0}, "structure": {"cell": {"a": 4.164, "b": 15.061, "c": 5.478, "beta": 94.04}, "sites": [["Ca", "4e", 0, 0.1789, 0.25], ["Lu", "4e", 0, 0.4226, 0.25], ["F", "4e", 0, 0.8737, 0.25], ["F", "8f", 0.0031, 0.3068, -0.0028], ["F", "8f", 0.2393, 0.4593, 0.6092]], "relaxed_in": "r²SCAN", "starting_structure": "a guess, made by putting other elements into a structure that a learned potential had relaxed, and scaling its cell"}, "ground_state": {"method": "r²SCAN", "program": "dft", "energy_above_hull_meV_per_atom": 29, "magnetic_order": "none"}, "notes_on_the_results": {"notes": ["Every transition is moved up by 1.90 eV, which makes the least direct gap 9.39 eV, as in HSE06. That is also its band gap.", "The transition across r²SCAN's least direct gap, at Γ, is weak: its Kane energy 2|p|²/m is 0.13 eV, as a mean over polarisations. The first transition at that point whose mean Kane energy is 1 eV or more lies 0.28 eV higher.", "Some polarisation reaches 1 per μm at 9.66 eV, and at 9.90 eV all of them do, a spread of 0.25 eV. The first polarisation lies nearly perpendicular to the bc plane and the last at 30° from c, 70° apart.", "Up to 16 eV, the mean ε₂, smoothed by 0.1 eV, has a peak of 4.3 at 13.3 eV."]}, "run_times": {"this_property": ["HSE06 single point with band energies (14 atoms, 36 k-points, bands at 4 k-points): 17 s on 16 vCPUs (Intel Xeon).", "r²SCAN single point with independent-particle optics (14 atoms, 108 k-points, 135 bands, k·p interpolation between the k-points): 92 s on 4 vCPUs (Intel Xeon).", "r²SCAN single point with independent-particle optics (14 atoms, 108 k-points, 1 k-point for the optics, 50 empty bands): 30 s on 4 vCPUs (Intel Xeon).", "Together these used 13 vCPU-minutes."]}}